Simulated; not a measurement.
{"formula": "CaLa3O4Se3", "space_group": "Amm2", "property": "Bader charges", "method": {"name": "r²SCAN, with Bader's analysis of the density", "program": "our DFT code", "known_error": "In our tests on over 100 crystals, our DFT code's and VASP's mean charges of an element differed by 0.01 e in the median, and by about 0.3 e at most, in perchlorates, where our DFT code's match a calculation with all the electrons."}, "notes": ["A Bader charge is not an oxidation state: in a salt it's usually smaller, and in an alloy it also counts how the atoms share the space.", "Our own script averages the atoms' charges, and gives any maximum of the density on a bond between two like atoms of a non-metal or metalloid to those atoms.", "Electrons between the atoms, as in an electride, count as an atom's unless the density has a maximum there."], "values": {"mean_charges_e": {"Ca": 1.57, "La": 2.04, "O": -1.37, "Se": -0.74}, "mean_basin_volumes_Å3": {"Ca": 13.0, "La": 20.2, "O": 14.7, "Se": 32.4}}, "structure": {"cell": {"a": 8.11, "b": 4.169, "c": 13.592}, "sites": [["Ca", "2a", 0, 0, 0], ["La", "2b", 0.5, 0, 0.0174], ["La", "4c", 0.2519, 0, 0.3432], ["O", "2a", 0, 0, 0.414], ["O", "2b", 0.5, 0, 0.4361], ["O", "4c", 0.2569, 0, 0.927], ["Se", "2b", 0.5, 0, 0.7017], ["Se", "4c", 0.1721, 0, 0.6599]], "relaxed_in": "r²SCAN", "starting_structure": "a calculated one, made by putting other elements into a structure from the Materials Project or the Crystallography Open Database and relaxing it with the learned potential PET-OMat"}, "ground_state": {"method": "r²SCAN", "program": "our DFT code", "energy_above_hull_meV_per_atom": 43, "magnetic_order": "none"}, "run_times": {"this_property": ["Our DFT code, r²SCAN single point with Bader charges (11 atoms, 400 k-points): 61 s on 4 vCPUs (AMD EPYC)."]}}